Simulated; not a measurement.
{"formula": "Fr2TlYbF6", "space_group": "Fm-3m", "property": "refractive index and optical absorption", "method": {"name": "r²SCAN by independent particles, moved to HSE06's gap, without excitons, local fields, phonons or spin–orbit coupling", "program": "dft", "known_error": "We have no test on compounds of ytterbium, and in our tests on 54 other crystals with direct gaps over 1.2 eV, it missed the refractive index measured below the gap by 3% on average."}, "notes": ["Spin–orbit coupling, which is left out, splits a partly filled f shell, and may change the gap and this spectrum markedly.", "The onsets share the error of HSE06's gap. We have no test on such magnets, and in our tests on 44 magnetic insulators of 3d metals HSE06 missed the measured gap by 0.7 eV on average.", "The remaining notes are on the crystal's structure and ground state.", "Nearly all the compounds of Fr from which the hull is built are copies of like elements' compounds, so a missing competing phase is likelier than usual.", "r²SCAN binds trivalent Yb too weakly, by about 0.6 eV for each Yb atom beyond its usual error, and divalent YbCl₂ by 0.4, in our tests against measurement. It also puts Yb's filled 4f levels too high, which narrows the gap of a compound of divalent Yb or closes it.", "Beside the open 4f shell of trivalent Ce, Eu or Yb, the gap in r²SCAN usually opens at the 4f levels, and was 4 to 8 times too narrow in our tests on five oxides.", "With spin–orbit coupling a gap in r²SCAN is usually too narrow, so it needn't be nearer the real one than the gap without.", "r²SCAN can choose the wrong magnetic order, or give one to a crystal that really has none."], "caution": "Some of these results are doubtful; see the notes after them.", "structure": {"cell": {"a": 9.637}, "sites": [["Fr", "8c", 0.25, 0.25, 0.25], ["Tl", "4a", 0, 0, 0], ["Yb", "4b", 0.5, 0.5, 0.5], ["F", "24e", 0.2781, 0, 0]], "relaxed_in": "r²SCAN", "starting_structure": "a guess, made by putting other elements into another crystal's structure, with its cell estimated from like compounds, by learned potentials and a fit to DFT's volumes"}, "values": {"refractive_index_at_long_wavelengths": 1.54, "electronic_permittivity": 2.37, "refractive_index_at_589_nm": 1.55, "abbe_number": 78, "onset_of_direct_absorption_at_1_per_μm_eV": 4.77, "onset_above_band_gap_eV": 0.05, "onset_of_direct_absorption_at_10_per_μm_eV": 5.51, "direct_absorption_at_589_nm_per_μm": 0, "efficiency_of_an_ideal_solar_cell_0.5_μm_thick_by_direct_absorption_percent": 0.0}, "ground_state": {"method": "r²SCAN", "program": "dft", "energy_above_hull_meV_per_atom": 0, "magnetic_order": "ferromagnetic", "kind_of_order_is_decided_in_this_method": false}, "notes_on_the_results": {"notes": ["The shift to HSE06's gap, of 3.71 eV, is probably set by d or f levels. It would then be false for the other transitions, and this spectrum far from the real one.", "Every transition is moved up by 3.71 eV, which makes the least direct gap 4.76 eV, as in HSE06. The band gap in HSE06 is 4.72 eV, and without phonons nothing is absorbed between the two.", "The transition across r²SCAN's least direct gap, at L, is forbidden or nearly so: its Kane energy 2|p|²/m is under 0.01 eV. No transition at that point up to 3.0 eV higher has a mean Kane energy of 1 eV.", "The polarisations' onsets lie close together: their spread, from where one reaches 1 per μm to where all do, is 0.01 eV.", "Up to 12 eV, the mean ε₂, smoothed by 0.1 eV, has peaks of 0.41 at 5.5 eV, 2.4 at 10.1 eV and 1.6 at 11.8 eV.", "The shift exceeds the gap that it corrects, so the strength of the absorption near the edge is uncertain. Where that absorption is strong, the index is uncertain too, even at long wavelengths. In a magnet one shift for all transitions is crude, and those within an ion's own shell, which colour many such crystals, are missing. Its magnetic order, with its orbitals, has less symmetry than the given structure, and so adds to any difference between polarisations. Domains, or warmth, would average that part out. With Tl, spin–orbit coupling could lower the edge by anything from almost nothing to about 1.2 eV, and no value from this spectrum is corrected for that. If p, d or f levels of Tl form a band edge, spin–orbit coupling mixes them, which can brighten a weak or forbidden transition, though not one that parity forbids. r²SCAN misplaces the f levels of Yb, so the transitions from or to them are unreliable.", "The order of its spins splits polarisations that the given structure makes alike, so the spread of the onsets is unsure, and the birefringence may owe something to that order.", "The remaining notes are on the crystal's structure and ground state.", "The magnetic order is undecided, since the lowest states are too close to rank with confidence.", "A distortion to a lower symmetry shifts atoms by up to 0.02 Å, which is averaged out in the structure that is given."]}, "run_times": {"this_property": ["HSE06 single point with band energies (10 atoms, 3×3×3 k-mesh, bands at 3 k-points, spin-polarised): 2.6 min on 16 vCPUs (AMD EPYC).", "r²SCAN single point with independent-particle optics, 2 runs (10 atoms, 6×6×6 k-mesh, spin-polarised): 1.7 min (1 k-point for the optics, 20 empty bands) and 26 min (48 empty bands, k·p interpolation between the k-points) on 4 vCPUs (Intel Xeon).", "Together these used 2.6 vCPU-hours."]}}